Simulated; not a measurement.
{"formula": "Mg3Pt4Ga4", "space_group": "Immm", "property": "electric field gradients and quadrupole couplings", "method": {"name": "r²SCAN", "program": "dft", "known_error": "These runs use's own PAW data, which differ from the ground state's."}, "notes": ["The gradients are for atoms at rest. Vzz is the tensor's principal value of largest size. A coupling is the size of eQVzz/h, for the isotope's tabulated quadrupole moment Q (Stone, IAEA, INDC(NDS)-0833, 2021). A site's number counts its element's sites in the structure's order.", "Spin–orbit coupling is left out, which can move the gradients at and beside Pt. In our tests it moved some heavy elements' by next to nothing, and Bi's in Bi₂Se₃ by over half."], "caution": "Some of these results are doubtful; see the notes after them.", "structure": {"cell": {"a": 3.192, "b": 8.098, "c": 14.269}, "sites": [["Mg", "2a", 0, 0, 0], ["Mg", "4j", 0.5, 0, 0.3983], ["Pt", "4h", 0, 0.2182, 0.5], ["Pt", "4i", 0, 0, 0.2418], ["Ga", "8l", 0, 0.2921, 0.3305]], "relaxed_in": "r²SCAN", "starting_structure": "a calculated one from the Alexandria database"}, "values": {"sites": {"Mg1": {"Vzz_1e21_V_per_m2": 2.96, "asymmetry": 0.49, "isotope": "25Mg", "quadrupole_coupling_size_MHz": 14.2, "highest_NQR_line_MHz": 4.09}, "Mg2": {"Vzz_1e21_V_per_m2": 0.78, "asymmetry": 0.01, "isotope": "25Mg", "quadrupole_coupling_size_MHz": 3.77, "highest_NQR_line_MHz": 1.13}, "Pt1": {"Vzz_1e21_V_per_m2": -14.1, "asymmetry": 0.44, "Vzz_axis": "along c"}, "Pt2": {"Vzz_1e21_V_per_m2": -20.0, "asymmetry": 0.37, "Vzz_axis": "along b"}, "Ga": {"Vzz_1e21_V_per_m2": -9.0, "asymmetry": 0.38, "isotope": "69Ga", "quadrupole_coupling_size_MHz": 37.2, "highest_NQR_line_MHz": 19.0}}}, "ground_state": {"method": "r²SCAN", "program": "dft", "energy_above_hull_meV_per_atom": 70, "magnetic_order": "none"}, "notes_on_the_results": {"notes": ["By Löwdin's projections in the DFT code, Pt1's d orbitals hold 9.29 electrons, and dxy + dx²−y² − (dxz + dyz)/2 − dz² is +0.16, with z along the axis of Vzz; Pt2's d orbitals hold 9.12 electrons, and dxy + dx²−y² − (dxz + dyz)/2 − dz² is +0.14, with z along the axis of Vzz. These counts move charge from anions to cations, so they compare only between sites with like neighbours, and to about 0.03 electron. A positive imbalance makes Vzz more positive, but uneven p orbitals, which aren't counted, often outweigh it.", "The gradient at Pt1 and Pt2 is what is left of large parts that cancel.", "At Mg1, Mg2 and Ga, a coarser mesh of k-points may change the gradient by up to a quarter, or by 0.04 × 10²¹ V/m² where it is small.", "We haven't compared a gradient at Pt1 and Pt2 with measurement, so the known error doesn't cover it."]}, "run_times": {"this_property": ["r²SCAN single point with electric field gradients (11 atoms, 1,080 k-points): 1.7 min on 4 vCPUs (Intel Xeon).", "r²SCAN single point with electric field gradients on a coarser k-mesh as a check (11 atoms, 480 k-points): 58 s on 4 vCPUs (Intel Xeon).", "r²SCAN single point (11 atoms, 480 k-points): 39 s on 4 vCPUs (AMD EPYC).", "Together these used 13 vCPU-minutes."]}}